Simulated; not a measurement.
{"formula": "SrCaMgSi2O7", "space_group": "P2_1", "property": "electronic permittivity and Born charges", "method": {"name": "HSE06 perturbation theory, with the ions held, on the structure from r²SCAN", "program": "dft", "known_error": "In our tests of HSE06 on 19 crystals without moments, the electronic permittivity was typically 2% from the measured one, and at worst 35% too low."}, "notes": ["The indices and the reflectance, at normal incidence, hold well below the gap and above the vibrations, and the polarisability is by Clausius and Mossotti's relation. A single permittivity is a mean over directions, and the single index and the reflectance follow from the mean electronic permittivity. The principal indices are listed lowest first, and the birefringence is their spread.", "Tensors have x along a and y in the plane of a and b, and a Born tensor is that of the atom at its site's listed position, with a row for each direction of the field. An element's sites are numbered in the structure's order.", "The structure's stability wasn't tested in HSE06.", "The remaining notes are on the crystal's structure and ground state.", "The gap in r²SCAN is typically 20 to 30% too narrow, by our tests."], "values": {"electronic_permittivity": 2.65, "refractive_index": 1.63, "principal_refractive_indices": [1.624, 1.626, 1.636], "birefringence": 0.012, "reflectance_below_the_gap": 0.057, "electronic_polarisability_Å3_per_formula_unit": 13.5, "electronic_permittivity_tensor": [[2.68, 0, 0], [0, 2.64, 0], [0, 0, 2.65]], "born_charges_e": [{"site": "Sr", "mean": 2.44, "tensor": [[2.49, 0.04, -0.03], [0.14, 2.4, -0.29], [-0.13, -0.28, 2.42]]}, {"site": "Ca", "mean": 2.39, "tensor": [[2.51, -0.04, 0.04], [-0.15, 2.29, -0.27], [0.16, -0.26, 2.37]]}, {"site": "Mg", "mean": 1.95, "tensor": [[1.59, 0, 0], [0, 2.14, 0.01], [0, -0.03, 2.11]]}, {"site": "Si1", "mean": 2.84, "tensor": [[2.98, -0.01, 0.01], [0.05, 2.78, -0.12], [-0.04, -0.12, 2.76]]}, {"site": "Si2", "mean": 2.86, "tensor": [[3.01, 0.03, -0.04], [-0.01, 2.76, -0.09], [0.02, -0.06, 2.8]]}, {"site": "O1", "mean": -1.78, "tensor": [[-2.26, 0.02, 0], [-0.02, -1.55, -0.09], [-0.04, -0.08, -1.52]]}, {"site": "O2", "mean": -1.77, "tensor": [[-2.26, 0.08, 0.01], [0.1, -1.47, -0.11], [0.04, -0.12, -1.58]]}, {"site": "O3", "mean": -1.74, "tensor": [[-1.63, 0.06, -0.09], [0.05, -1.65, -0.09], [-0.18, -0.16, -1.93]]}, {"site": "O4", "mean": -1.76, "tensor": [[-1.62, -0.09, 0.01], [-0.19, -1.96, -0.17], [0.01, -0.08, -1.7]]}, {"site": "O5", "mean": -1.76, "tensor": [[-1.65, 0.09, -0.02], [0.17, -1.97, -0.17], [-0.02, -0.09, -1.66]]}, {"site": "O6", "mean": -1.77, "tensor": [[-1.62, -0.03, 0.11], [-0.04, -1.67, -0.08], [0.19, -0.18, -2.03]]}, {"site": "O7", "mean": -1.89, "tensor": [[-1.55, 0, 0], [0.01, -2.08, 0.75], [0, 0.75, -2.04]]}]}, "structure": {"cell": {"a": 5.075, "b": 7.948, "c": 7.895, "beta": 91.08}, "sites": [["Sr", "2a", 0.0132, 0, 0.0874], ["Ca", "2a", -0.005, 0.6573, 0.4153], ["Mg", "2a", 0.4963, 0.8335, 0.7464], ["Si", "2a", 0.4296, 0.4766, 0.6015], ["Si", "2a", 0.4448, 0.1958, 0.8803], ["O", "2a", 0.2395, 0.696, 0.1216], ["O", "2a", 0.255, 0.9834, 0.3997], ["O", "2a", 0.2777, 0.4168, 0.429], ["O", "2a", 0.2941, 0.0247, 0.8207], ["O", "2a", 0.2835, 0.6486, 0.6606], ["O", "2a", 0.3112, 0.2546, 0.056], ["O", "2a", 0.3258, 0.3344, 0.7402]], "relaxed_in": "r²SCAN", "starting_structure": "a calculated one from the Materials Project"}, "ground_state": {"method": "r²SCAN", "program": "dft", "energy_above_hull_meV_per_atom": 11, "magnetic_order": "none"}, "run_times": {"this_property": ["HSE06 single point (24 atoms, 8 k-points): 32 s on 16 vCPUs (Intel Xeon).", "HSE06 DFPT permittivity and Born charges with their ground state (24 atoms, 8 k-points, further k-points of its own for the field's response): 47 s on 16 vCPUs (AMD EPYC).", "Together these used 21 vCPU-minutes."]}}